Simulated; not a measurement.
{"formula": "PrGaO3", "space_group": "Pnma", "property": "Bader charges", "method": {"name": "r²SCAN, with Bader's analysis of the density", "program": "our DFT code", "known_error": "In our tests on ten compounds of lanthanides with 4f in the core, our DFT code's charge on the lanthanide was 0.03 to 0.08 e higher than VASP's, and no other element's differed by more."}, "notes": ["A Bader charge is not an oxidation state: in a salt it's usually smaller, and in an alloy it also counts how the atoms share the space.", "Our own script averages the atoms' charges, and gives any maximum of the density on a bond between two like atoms of a non-metal or metalloid to those atoms.", "The remaining notes are on the crystal's structure and ground state.", "Pr is calculated as trivalent, with its 4f electrons held in the core, so their moment and levels are left out. Its PAW file is pslibrary's, regenerated with an added f projector that was set by agreement with VASP.", "Pr's filled 4f level can really lie above the anions' bands, and narrow the gap greatly.", "The gap in r²SCAN is usually too narrow, unless a real 4f level lies inside it."], "caution": "The crystal's structure or ground state is in some doubt; see the notes after the results.", "structure": {"cell": {"a": 5.505, "b": 7.757, "c": 5.477}, "sites": [["Pr", "4c", 0.0358, 0.25, 0.4913], ["Ga", "4a", 0, 0, 0], ["O", "4c", 0.4863, 0.25, 0.5746], ["O", "8d", 0.2178, 0.5403, 0.7187]], "relaxed_in": "r²SCAN", "starting_structure": "a calculated one from the Materials Project"}, "values": {"mean_charges_e": {"Pr": 2.22, "Ga": 2.0, "O": -1.41}, "mean_basin_volumes_Å3": {"Pr": 16.2, "Ga": 6.7, "O": 11.9}}, "ground_state": {"method": "r²SCAN", "program": "our DFT code", "energy_above_hull_meV_per_atom": 0, "magnetic_order_without_4f_moments": "none"}, "notes_on_the_results": {"notes": ["The remaining notes are on the crystal's structure and ground state.", "Only estimates put some other structures of this formula higher, so one may still be lower. They rest partly on a stored DFT result in VASP's r²SCAN, shifted by a fit to the scale of our DFT code's r²SCAN, and partly on structures that a learned potential relaxed, and DFT didn't."]}, "run_times": {"this_property": ["Our DFT code, r²SCAN single point with Bader charges (20 atoms, 180 k-points): 38 s on 4 vCPUs (AMD EPYC)."]}}